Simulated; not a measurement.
{"formula": "MgZn4Al", "space_group": "Immm", "property": "electric field gradients and quadrupole couplings", "method": {"name": "r²SCAN", "program": "dft", "known_error": "In our tests on 74 crystals, 83 quadrupole couplings of various elements lay typically 10% from the measured ones, and within 25% four times in five, though small ones can be far off."}, "notes": ["The gradients are for atoms at rest. Vzz is the tensor's principal value of largest size. A coupling is the size of eQVzz/h, for the isotope's tabulated quadrupole moment Q (Stone, IAEA, INDC(NDS)-0833, 2021)."], "caution": "Some of these results are doubtful; see the notes after them.", "structure": {"cell": {"a": 4.171, "b": 6.073, "c": 7.607}, "sites": [["Mg", "2a", 0, 0, 0], ["Zn", "8l", 0, 0.2288, 0.3364], ["Al", "2d", 0.5, 0, 0.5]], "relaxed_in": "r²SCAN", "starting_structure": "a calculated one from the Alexandria database"}, "values": {"sites": {"Mg": {"Vzz_1e21_V_per_m2": -0.15, "asymmetry": 0.17, "isotope": "25Mg", "quadrupole_coupling_size_MHz": 0.721, "highest_NQR_line_MHz": 0.215}, "Zn": {"Vzz_1e21_V_per_m2": 4.73, "asymmetry": 0.05, "isotope": "67Zn", "quadrupole_coupling_size_MHz": 14.0, "highest_NQR_line_MHz": 4.19}, "Al": {"Vzz_1e21_V_per_m2": -1.09, "asymmetry": 0.8, "Vzz_axis": "along a", "isotope": "27Al", "quadrupole_coupling_size_MHz": 3.88, "highest_NQR_line_MHz": 1.06}}}, "ground_state": {"method": "r²SCAN", "program": "dft", "energy_above_hull_meV_per_atom": 104, "magnetic_order": "none"}, "notes_on_the_results": {"notes": ["By Löwdin's projections, Al's p orbital along the axis of Vzz holds 1.12 electrons, and the two across it 1.09 each on average. These counts move charge from anions to cations, so they compare only between sites with like neighbours, and to about 0.03 electron. In our tests an imbalance of under 0.2 electron followed the gradient poorly.", "At Mg and Zn, a coarser mesh of k-points may change the gradient by up to a quarter, or by 0.04 × 10²¹ V/m² where it is small.", "Where the asymmetry is near 1, Vzz's sign and axis say little."]}, "run_times": {"this_property": ["r²SCAN single point with electric field gradients (6 atoms, 4,800 k-points): 8 s on 16 vCPUs (AMD EPYC).", "r²SCAN single point with electric field gradients (6 atoms, 2,025 k-points): 17 s on 4 vCPUs (AMD EPYC).", "r²SCAN single point (6 atoms, 1,008 k-points): 11 s on 4 vCPUs (AMD EPYC).", "Together these used 4.0 vCPU-minutes."]}}